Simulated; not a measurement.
{"formula": "PdB2O4", "space_group": "I-42d", "property": "phonon spectrum", "method": {"name": "harmonic phonons by finite displacements in r²SCAN", "program": "The DFT code for the forces and phonopy 4.13 for the interpolation, with our own scripts for the force constants and sums", "known_error": "In our tests of r²SCAN on insulators without moments, the highest optical frequency at Γ, without any longitudinal shift, was typically 1.3% from the measured one (91 crystals) and the entropy at 298 K 1.2% (62), with nine in ten within about 6 and 4%, but one soft polar mode was 30% too low."}, "notes": ["The force constants are from frozen waves at 4 distinct wavevectors, on a superlattice that is at least 11 Å across.", "The LO–TO splitting is from Born charges and ε∞ found by perturbation theory with r²SCAN.", "The optical frequencies at Γ are without the shift of the longitudinal modes.", "The sums over the modes are given whether or not the crystal survives to each temperature, and leave out anharmonicity and thermal expansion.", "An instability between the calculated wavevectors could be missed, as could a weak one to a uniform strain.", "The Debye temperature is that of a Debye spectrum with the same mean frequency, and can lie far from the usual one, which rests on the sound waves.", "The dispersion's lines are in the reciprocal axes of the conventional cell, and run from Γ up to the wave that doubles the primitive cell. A point with * is interpolated, which is least sure for the lowest branches, and can make a real mode imaginary. At ζ = 0 the longitudinal modes have their shift for that direction. Only the lowest and the highest modes are listed, and … stands for the rest.", "Wavevectors q are in the reciprocal axes of the conventional cell. After ≡ comes the shortest equivalent one.", "The remaining notes are on the crystal's structure and ground state.", "In our tests on compounds of Rh, Ir, Pd, Pt or Au with oxygen or a halogen, the gap in r²SCAN was typically 30 to 50% narrower than HSE06's, which may itself be too wide."], "structure": {"cell": {"a": 11.685, "c": 5.709}, "sites": [["Pd", "4a", 0, 0, 0], ["Pd", "8d", 0.4196, 0.25, 0.125], ["B", "8d", 0.9992, 0.25, 0.125], ["B", "16e", 0.1483, 0.6846, 0.4465], ["O", "8d", 0.2487, 0.25, 0.125], ["O", "8d", 0.5893, 0.25, 0.125], ["O", "16e", 0.0698, 0.6625, 0.248], ["O", "16e", 0.0736, 0.1872, 0.2913]], "relaxed_in": "r²SCAN", "starting_structure": "a measured one from the Crystallography Open Database"}, "values": {"has_imaginary_modes": false, "highest_frequency_cm-1": 1187, "optical_frequencies_at_gamma_cm-1": [106, 132, 142, 143, 143, 147, 180, 180, 197, 201, 201, 203, 203, 208, 220, 235, 247, 271, 274, 274, 276, 297, 298, 298, 327, 327, 329, 346, 350, 358, 358, 365, 376, 390, 395, 399, 399, 425, 429, 429, 432, 432, 484, 485, 488, 488, 499, 499, 507, 531, 546, 550, 555, 555, 573, 573, 577, 590, 605, 615, 620, 631, 631, 640, 680, 680, 692, 710, 714, 728, 728, 733, 742, 771, 771, 780, 807, 807, 809, 852, 859, 864, 864, 870, 875, 875, 878, 892, 895, 902, 902, 906, 906, 909, 910, 923, 927, 927, 957, 957, 964, 973, 974, 974, 975, 994, 1000, 1000, 1001, 1013, 1020, 1042, 1052, 1052, 1061, 1077, 1104, 1106, 1106, 1133, 1139, 1139, 1176], "highest_longitudinal_frequency_at_gamma_cm-1": 1181, "frequencies_at_zone_boundary_cm-1": {"q = (1/2, 1/2, 0)": [94, 94, 98, 98, 126, 126, 144, 144, 155, 155, 175, 175, 187, 187, 199, 199, 211, 211, 250, 250, 268, 268, 283, 283, 305, 305, 310, 310, 331, 331, 332, 332, 352, 352, 386, 386, 390, 390, 405, 405, 416, 416, 436, 436, 461, 461, 494, 494, 496, 496, 501, 501, 508, 508, 544, 544, 566, 566, 593, 593, 604, 604, 618, 618, 635, 635, 664, 664, 693, 693, 698, 698, 724, 724, 750, 750, 767, 767, 804, 804, 816, 816, 834, 834, 867, 867, 874, 874, 876, 876, 886, 886, 901, 901, 909, 909, 911, 911, 920, 920, 959, 959, 968, 968, 973, 973, 987, 987, 1001, 1001, 1011, 1011, 1025, 1025, 1050, 1050, 1060, 1060, 1089, 1089, 1105, 1105, 1159, 1159, 1171, 1171], "q = (0, 0, 1) ≡ (1, 0, 0)": [98, 98, 107, 107, 128, 128, 136, 136, 144, 144, 149, 149, 184, 184, 207, 207, 237, 237, 257, 257, 271, 271, 280, 280, 297, 297, 312, 312, 330, 330, 350, 350, 364, 364, 368, 368, 378, 378, 394, 394, 411, 411, 460, 460, 467, 467, 483, 483, 499, 499, 499, 499, 501, 501, 520, 520, 574, 574, 591, 591, 597, 597, 638, 638, 654, 654, 667, 667, 681, 681, 702, 702, 717, 717, 741, 741, 791, 791, 793, 793, 816, 816, 839, 839, 863, 863, 869, 869, 875, 875, 884, 884, 894, 894, 902, 902, 913, 913, 927, 927, 966, 966, 968, 968, 975, 975, 987, 987, 1001, 1001, 1005, 1005, 1038, 1038, 1050, 1050, 1068, 1068, 1071, 1071, 1106, 1106, 1152, 1152, 1181, 1181], "q = (1/2, 0, 1/2)": [118, 119, 122, 130, 134, 139, 140, 166, 170, 177, 180, 187, 194, 196, 201, 202, 214, 215, 249, 256, 264, 268, 274, 277, 284, 287, 304, 306, 310, 313, 330, 336, 350, 357, 358, 363, 368, 369, 398, 405, 411, 418, 448, 457, 462, 468, 472, 481, 491, 495, 514, 516, 526, 526, 540, 545, 560, 563, 572, 582, 583, 598, 606, 633, 666, 670, 677, 681, 694, 707, 709, 718, 721, 734, 745, 754, 761, 765, 785, 789, 804, 809, 810, 820, 831, 844, 875, 879, 880, 881, 890, 896, 897, 904, 906, 908, 910, 922, 925, 929, 938, 949, 959, 962, 986, 986, 999, 1000, 1011, 1012, 1024, 1026, 1028, 1032, 1034, 1043, 1046, 1075, 1087, 1095, 1110, 1114, 1140, 1145, 1149, 1163]}, "dispersion_cm-1": {"(ζ, 0, 0)": {"ζ = 0": [0, 0, 0, 106, 132, 142, 143, 143, 147, 180, 180, 197, 201, 201, 203, 203, 208, 220, 235, "…", 1133, 1138, 1139, 1176, 1181], "ζ = 1/2*": [60, 65, 110, 112, 126, 133, 134, 146, 149, 150, 175, 180, 182, 189, 193, "…", 1108, 1145, 1159, 1167, 1187], "ζ = 1": [98, 98, 107, 107, 128, 128, 136, 136, 144, 144, 149, 149, 184, 184, 207, 207, 237, 237, 257, 257, 271, 271, 280, 280, 297, 297, 312, 312, 330, 330, "…", 1068, 1068, 1071, 1071, 1106, 1106, 1152, 1152, 1181, 1181]}, "(ζ, ζ, 0)": {"ζ = 0": [0, 0, 0, 106, 132, 142, 143, 143, 147, 180, 180, 197, 201, 201, 203, 203, 208, 220, 235, "…", 1133, 1138, 1139, 1176, 1181], "ζ = 1/4*": [48, 55, 82, 109, 128, 132, 141, 145, 147, 162, 182, 187, 192, 196, 198, "…", 1112, 1145, 1157, 1172, 1178], "ζ = 1/2": [94, 94, 98, 98, 126, 126, 144, 144, 155, 155, 175, 175, 187, 187, 199, 199, 211, 211, 250, 250, 268, 268, 283, 283, 305, 305, 310, 310, 331, 331, "…", 1060, 1060, 1089, 1089, 1105, 1105, 1159, 1159, 1171, 1171]}, "(0, 0, ζ)": {"ζ = 0": [0, 0, 0, 106, 132, 142, 143, 143, 147, 180, 180, 197, 201, 201, 203, 203, 208, 220, 235, 249, 271, "…", 1106, 1106, 1133, 1139, 1139, 1141, 1176], "ζ = 1/2*": [120, 120, 121, 124, 136, 140, 147, 147, 183, 185, 185, 186, 194, 194, 197, 197, 216, 216, 253, 257, 257, "…", 1108, 1109, 1142, 1150, 1150, 1161], "ζ = 1": [98, 98, 107, 107, 128, 128, 136, 136, 144, 144, 149, 149, 184, 184, 207, 207, 237, 237, 257, 257, 271, 271, 280, 280, 297, 297, 312, 312, 330, 330, "…", 1068, 1068, 1071, 1071, 1106, 1106, 1152, 1152, 1181, 1181]}}, "density_of_states": {"bin_width_cm-1": 100, "percent_of_modes": [1, 11, 9, 11, 9, 9, 7, 8, 11, 12, 9, 5]}, "mean_frequency_cm-1": 624, "mean_frequency_by_element_cm-1": {"Pd": 209, "B": 846, "O": 618}, "debye_temperature_of_the_mean_frequency_K": 1198, "widest_gap_cm-1": 0, "zero_point_energy_meV_per_atom": 116.1, "vibrational_free_energy_meV_per_atom": {"50 K": 116, "100 K": 116, "200 K": 112, "298 K": 104, "600 K": 53, "1000 K": -62}, "vibrational_entropy_J_per_K_mol_atoms": {"50 K": 0.3, "100 K": 1.7, "200 K": 5.8, "298 K": 10.1, "600 K": 21.9, "1000 K": 33.0}, "isochoric_heat_capacity_J_per_K_mol_atoms": {"50 K": 1.0, "100 K": 3.5, "200 K": 8.6, "298 K": 13.0, "600 K": 20.2, "1000 K": 23.0}, "isochoric_specific_heat_at_298_K_J_per_g_K": 0.475, "mean_on_site_force_constant_N_per_m": {"Pd": 362, "B": 497, "O": 425}, "rms_displacement_along_one_axis_at_298_K_Å": {"Pd": 0.054, "B": 0.058, "O": 0.061}, "rms_displacement_along_one_axis_at_0_K_Å": {"Pd": 0.031, "B": 0.047, "O": 0.047}, "rms_displacement_by_axis_at_298_K_Å": {"Pd": {"c": 0.055, "perpendicular to c": 0.054}, "B": {"c": 0.058, "perpendicular to c": 0.057}, "O": {"c": 0.063, "perpendicular to c": 0.06}}}, "ground_state": {"method": "r²SCAN", "program": "dft", "energy_above_hull_meV_per_atom": 0, "magnetic_order": "none"}, "notes_on_the_results": {"notes": ["The zone's boundary is listed only where a wave doubles the cell. The softest mode there has 61% of its kinetic energy on Pd and 29% on O, and moves the atoms mostly along c. Pd moves furthest.", "The spectrum has no gap wider than 6 cm⁻¹."]}, "run_times": {"this_property": ["r²SCAN single point, 150 runs: from 18 s (42 atoms, 64 k-points) to 56 s (84 atoms, 32 k-points) on 16 vCPUs (AMD EPYC), summing to 96 min.", "r²SCAN DFPT permittivity and Born charges with their ground state (42 atoms, 81 k-points, further k-points of its own for the field's response): 57 s on 16 vCPUs (AMD EPYC).", "phonopy, phonon spectrum and thermal properties from given force constants (42 atoms): 18 s on 4 vCPUs (AMD EPYC).", "phonopy, phonon density of states from given force constants (42 atoms): 8 s on 4 vCPUs (AMD EPYC).", "phonopy, phonon dispersion from given force constants (42 atoms): 3 s on 4 vCPUs (AMD EPYC).", "Together these used 26 vCPU-hours."]}}